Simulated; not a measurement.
{"material": "Cu₃Se₂ on 3C-SiC(110)", "family": "contacts to silicon carbide", "design": {"semiconductor": "3C-SiC", "face": "(110)", "contact": "Cu3Se2"}, "name": "Cu₃Se₂ on 3C-SiC(110)", "semiconductor": "3C-SiC", "semiconductor_face": "(110)", "contact": "Cu3Se2", "contact_structure": "relaxed from COD 9009856", "contact_space_group": "P-42_1m", "spin": "none, so any magnetic order is left out", "terminating_element": null, "segregated_element": null, "method": "Periodic cells of alternating semiconductor and contact, each with two interfaces and its own orientation of the contact, which takes the strain. The learned potential PET-MAD chose each cell's endings and arrangement. Our DFT code then relaxed all but the semiconductor's middle in r²SCAN (PAW, 480 eV). A barrier joins r²SCAN's Fermi level to the bulk's HSE06 band edges through the electrostatic potential in that middle, with spin–orbit coupling in the valence edge. It and the interface energy are means of the cell's two interfaces. The interface energy is against the bulk semiconductor and the strained contact, whose strain energy is the learned potential's, at the chemical potentials given, which are in the middle of any range that is left free, and against the pure element for any added atoms. That with no reservoir has each cell at the potentials that favour it least, of those that the two crystals allow. A relaxation has settled once its forces are under 0.12 eV/Å and the next step promises under 0.03 eV, or once they are under 0.35 eV/Å and two steps have gained under 0.03 eV.", "check_against_measurements": {"summary": "This method failed its comparison with measurements on such contacts. Against 8 published barriers of cleanly laid or reacted contacts on bare 6H-SiC, it was 0.39 eV off (root mean square), and 0.18 eV too high on average. Seven more, on oxygen-covered 3C-SiC, were 0.71 eV too low. Over all 15, the difference between two contacts was 0.51 eV off, which is worse than the 0.41 eV of predicting none, and had the right sign in only 12 of 23 pairs that differ by 0.2 eV or more. Most compounds, and interface energies, are unchecked. The calculated gaps are 0.11 to 0.14 eV under the measured ones in Hara's thesis (Kyoto University). So these values are this method's, and aren't known to be a real contact's.", "properties": {}}, "notes": ["with one cell, the barrier is that of the arrangement found, and another search could give a different one", "every interface is clean and at 0 K; the search lets the outer 3 to 4 Å of each crystal mix, which for a reactive metal can take up most or all of the contact, as that may be only 11 Å thick", "the search is short and can miss the lowest arrangement, and the barriers have no image lowering or band bending", "the k-mesh is shifted to leave out the zone's centre, so states at a band's very edge aren't sampled; a negative barrier means that the Fermi level lies in the band, and its size is rough", "VASP supplied the band edges' small steps from the k-mesh to the true extrema, and the spin–orbit shift"], "caution": "Some of these results are doubtful; see the notes after them.", "electron_barrier_eV": -0.14, "hole_barrier_eV": 2.36, "hse06_band_gap_eV": 2.22, "interface_energy_J_per_m2": 1.92, "interface_energy_with_no_reservoir_J_per_m2": 2.24, "values_are": "means over the cells", "cells_without_a_result": 0, "barrier_standard_error_eV": 0.5, "barrier_standard_error_is": "from the difference between a cell's two interfaces", "chemical_potentials_against_the_elements_eV": {"Si": -0.36, "C": -0.36, "Cu": -0.16, "Se": -0.24}, "cells": [{"contact_face": "(100)", "contact_strains_percent": [0.6, -2.7], "area_angstrom2": 53.6, "formula": "C54Cu23Se20Si57", "electron_barrier_eV": -0.14, "hole_barrier_eV": 2.36, "interface_energy_J_per_m2": 1.92, "rough_electron_barriers_at_the_semiconductors_upper_and_lower_faces_from_the_field_in_its_middle_eV": [0.36, -0.64], "k_mesh": [4, 4, 1], "largest_force_eV_per_angstrom": 0.098, "relaxation_settled": true, "thickest_mixed_layer_angstrom": 0.4, "contact_atoms": 43, "contact_atoms_over_3.6_angstrom_from_the_semiconductors": 29, "structure_from_the_learned_potential": {"lattice_angstrom": [[6.157, 4.354, 0.0], [-6.157, 4.354, 0.0], [-1.193, 3.709, 36.447]], "species": ["Cu", "Se", "Se", "Cu", "Cu", "Cu", "Cu", "Se", "Se", "Se", "Se", "Si", "Si", "C", "C", "Si", "Si", "C", "C", "Si", "Si", "C", "C", "Si", "Si", "C", "C", "Si", "Si", "C", "C", "Si", "Si", "Si", "C", "Si", "C", "Si", "C", "Si", "C", "Si", "C", "Si", "C", "Si", "C", "Si", "C", "Si", "C", "Si", "C", "Si", "C", "Si", "C", "Si", "C", "Si", "C", "Si", "C", "Si", "C", "Si", "C", "Si", "C", "Si", "C", "Si", "C", "Si", "C", "Si", "C", "Si", "C", "Si", "C", "Si", "C", "Si", "C", "Si", "C", "Si", "C", "Si", "C", "Si", "C", "Si", "C", "Si", "C", "Si", "Si", "Si", "C", "Si", "C", "C", "C", "Si", "C", "C", "C", "Si", "Si", "C", "Si", "Si", "Si", "Si", "C", "C", "Si", "C", "C", "Se", "Si", "Se", "Cu", "Se", "Cu", "Se", "Cu", "Cu", "Cu", "Se", "Se", "Se", "Se", "Cu", "Cu", "Cu", "Cu", "Cu", "Cu", "Cu", "Se", "Se", "Se", "Se", "Cu", "Cu", "Cu", "Cu", "Cu", "Cu", "Se", "Se"], "cartesian_positions_angstrom": [[-2.749, 6.489, -16.0], [1.116, 2.121, -14.95], [1.765, 6.48, -14.665], [-0.591, 6.537, -14.621], [-1.398, 2.173, -14.403], [0.49, 1.894, -12.711], [0.75, 6.357, -12.51], [-4.704, 4.281, -11.602], [1.466, 4.205, -11.593], [-1.469, 6.746, -11.534], [-1.549, 2.415, -11.519], [-0.387, 8.392, -10.203], [-0.377, 4.032, -10.196], [-1.623, 5.439, -10.02], [4.512, 5.433, -10.016], [2.761, 4.731, -9.728], [-3.384, 4.752, -9.736], [0.02, 7.554, -8.576], [0.028, 3.189, -8.576], [1.638, 6.464, -8.492], [1.644, 2.101, -8.471], [-3.086, 3.329, -8.498], [3.07, 3.325, -8.477], [-1.552, 6.532, -8.455], [-1.554, 2.178, -8.454], [-1.537, 5.439, -6.945], [-1.542, 1.079, -6.946], [-6.144, 4.352, -6.966], [0.008, 4.341, -6.965], [1.545, 1.085, -6.897], [1.532, 5.439, -6.923], [-3.076, 4.35, -6.894], [3.072, 4.353, -6.883], [1.533, 6.523, -5.379], [-0.009, 3.268, -5.416], [-1.521, 6.528, -5.379], [-3.08, 3.253, -5.387], [-1.537, 2.171, -5.382], [3.088, 3.247, -5.383], [1.53, 2.183, -5.368], [0.009, 7.628, -5.422], [-3.079, 4.354, -3.848], [1.539, 5.442, -3.848], [0.0, 0.0, -3.848], [-1.539, 5.442, -3.848], [0.0, 4.354, -3.848], [-1.539, 1.088, -3.848], [3.079, 4.354, -3.848], [1.539, 1.088, -3.848], [-1.539, 6.531, -2.309], [-3.079, 3.265, -2.309], [1.539, 2.177, -2.309], [0.0, 7.619, -2.309], [1.539, 6.531, -2.309], [0.0, 3.265, -2.309], [-1.539, 2.177, -2.309], [3.079, 3.265, -2.309], [-6.157, 4.354, -0.77], [-1.539, 5.442, -0.77], [3.079, 4.354, -0.77], [1.539, 1.088, -0.77], [-3.079, 4.354, -0.77], [1.539, 5.442, -0.77], [0.0, 4.354, -0.77], [-1.539, 1.088, -0.77], [1.539, 2.177, 0.77], [0.0, 7.619, 0.77], [-1.539, 2.177, 0.77], [3.079, 3.265, 0.77], [-1.539, 6.531, 0.77], [-3.079, 3.265, 0.77], [1.539, 6.531, 0.77], [0.0, 3.265, 0.77], [3.079, 4.354, 2.309], [1.539, 1.088, 2.309], [0.0, 4.354, 2.309], [-1.539, 1.088, 2.309], [-6.157, 4.354, 2.309], [-1.539, 5.442, 2.309], [-3.079, 4.354, 2.309], [1.539, 5.442, 2.309], [-1.539, 2.177, 3.848], [3.079, 3.265, 3.848], [1.539, 6.531, 3.848], [0.0, 3.265, 3.848], [1.539, 2.177, 3.848], [0.0, 7.619, 3.848], [-1.539, 6.531, 3.848], [-3.079, 3.265, 3.848], [0.007, 4.352, 5.394], [-1.544, 1.087, 5.394], [-3.083, 4.355, 5.386], [1.553, 5.437, 5.394], [3.084, 4.34, 5.397], [-4.623, 5.446, 5.385], [-0.001, 0.002, 5.372], [-1.536, 5.43, 5.394], [1.544, 2.194, 6.903], [1.543, 6.526, 6.92], [-1.545, 2.173, 6.928], [-0.004, 7.61, 6.909], [-1.532, 6.519, 6.928], [-3.074, 3.268, 6.936], [3.093, 3.257, 6.95], [-0.007, 3.269, 6.958], [0.008, 0.026, 8.392], [1.536, 1.081, 8.414], [1.539, 5.413, 8.476], [4.598, 5.409, 8.479], [-3.063, 4.376, 8.486], [-0.001, 4.357, 8.511], [-1.507, 5.464, 8.518], [3.051, 4.302, 8.532], [1.6, 6.588, 9.897], [1.495, 2.166, 9.913], [-1.584, 2.239, 9.93], [0.078, 7.673, 9.933], [-3.074, 3.277, 9.972], [-1.543, 6.624, 10.02], [3.016, 3.153, 10.026], [-0.017, 3.252, 10.074], [-5.45, 4.597, 11.405], [0.049, 3.963, 11.863], [4.513, 5.275, 11.873], [-3.078, 3.87, 11.914], [1.656, 5.734, 12.028], [2.679, 3.483, 12.025], [-1.578, 5.7, 12.099], [-1.148, 2.588, 13.37], [0.953, 3.397, 14.009], [0.892, 7.733, 14.683], [-2.951, 3.572, 14.545], [3.168, 3.468, 14.712], [0.172, 1.268, 15.099], [0.091, 5.575, 15.114], [-2.289, 5.601, 15.67], [3.882, 5.728, 15.487], [-1.045, 7.796, 16.197], [1.76, 4.564, 16.536], [-4.422, 4.766, 16.79], [-0.558, 1.365, 17.478], [-0.445, 5.6, 17.497], [-2.776, 5.821, 18.148], [3.273, 5.84, 18.019], [0.291, 3.427, 18.342], [0.25, 7.837, 18.328], [2.619, 3.626, 18.92], [-3.539, 3.62, 18.959], [4.839, 4.578, 19.74], [-1.345, 4.629, 19.788], [0.856, 3.672, 20.756], [0.805, 7.987, 20.853], [3.248, 3.815, 21.442], [-2.907, 3.571, 21.386]]}, "structure_relaxed_in_r2scan": {"lattice_angstrom": [[6.157, 4.354, 0.0], [-6.157, 4.354, 0.0], [-1.174, 3.672, 36.402]], "species": ["Cu", "Se", "Se", "Cu", "Cu", "Cu", "Cu", "Se", "Se", "Se", "Se", "Si", "Si", "C", "C", "Si", "Si", "C", "C", "Si", "Si", "C", "C", "Si", "Si", "C", "C", "Si", "Si", "C", "C", "Si", "Si", "Si", "C", "Si", "C", "Si", "C", "Si", "C", "Si", "C", "Si", "C", "Si", "C", "Si", "C", "Si", "C", "Si", "C", "Si", "C", "Si", "C", "Si", "C", "Si", "C", "Si", "C", "Si", "C", "Si", "C", "Si", "C", "Si", "C", "Si", "C", "Si", "C", "Si", "C", "Si", "C", "Si", "C", "Si", "C", "Si", "C", "Si", "C", "Si", "C", "Si", "C", "Si", "C", "Si", "C", "Si", "C", "Si", "Si", "Si", "C", "Si", "C", "C", "C", "Si", "C", "C", "C", "Si", "Si", "C", "Si", "Si", "Si", "Si", "C", "C", "Si", "C", "C", "Se", "Si", "Se", "Cu", "Se", "Cu", "Se", "Cu", "Cu", "Cu", "Se", "Se", "Se", "Se", "Cu", "Cu", "Cu", "Cu", "Cu", "Cu", "Cu", "Se", "Se", "Se", "Se", "Cu", "Cu", "Cu", "Cu", "Cu", "Cu", "Se", "Se"], "cartesian_positions_angstrom": [[-2.722, 6.5, -16.082], [1.208, 2.137, -14.922], [1.484, 6.496, -14.806], [-0.81, 6.632, -14.532], [-1.162, 2.235, -14.562], [0.585, 1.904, -12.681], [0.731, 6.308, -12.585], [-4.675, 4.254, -11.603], [1.487, 4.218, -11.597], [-1.447, 6.724, -11.542], [-1.489, 2.372, -11.54], [-0.37, 8.384, -10.198], [-0.37, 4.025, -10.2], [-1.615, 5.431, -10.016], [4.532, 5.428, -10.012], [2.792, 4.724, -9.725], [-3.36, 4.733, -9.726], [0.031, 7.562, -8.559], [0.031, 3.204, -8.561], [1.633, 6.462, -8.476], [1.637, 2.109, -8.473], [-3.08, 3.324, -8.474], [3.081, 3.323, -8.47], [-1.547, 6.53, -8.462], [-1.549, 2.175, -8.462], [-1.534, 5.44, -6.939], [-1.534, 1.087, -6.938], [-6.142, 4.35, -6.962], [0.014, 4.347, -6.964], [1.539, 1.087, -6.898], [1.539, 5.439, -6.901], [-3.079, 4.358, -6.893], [3.08, 4.358, -6.892], [1.533, 6.529, -5.376], [0.002, 3.27, -5.411], [-1.528, 6.526, -5.384], [-3.073, 3.254, -5.383], [-1.527, 2.173, -5.383], [3.083, 3.254, -5.382], [1.533, 2.176, -5.374], [0.001, 7.623, -5.411], [-3.079, 4.354, -3.848], [1.539, 5.442, -3.848], [0.0, 0.0, -3.848], [-1.539, 5.442, -3.848], [0.0, 4.354, -3.848], [-1.539, 1.088, -3.848], [3.079, 4.354, -3.848], [1.539, 1.088, -3.848], [-1.539, 6.531, -2.309], [-3.079, 3.265, -2.309], [1.539, 2.177, -2.309], [0.0, 7.619, -2.309], [1.539, 6.531, -2.309], [0.0, 3.265, -2.309], [-1.539, 2.177, -2.309], [3.079, 3.265, -2.309], [-6.157, 4.354, -0.77], [-1.539, 5.442, -0.77], [3.079, 4.354, -0.77], [1.539, 1.088, -0.77], [-3.079, 4.354, -0.77], [1.539, 5.442, -0.77], [0.0, 4.354, -0.77], [-1.539, 1.088, -0.77], [1.539, 2.177, 0.77], [0.0, 7.619, 0.77], [-1.539, 2.177, 0.77], [3.079, 3.265, 0.77], [-1.539, 6.531, 0.77], [-3.079, 3.265, 0.77], [1.539, 6.531, 0.77], [0.0, 3.265, 0.77], [3.079, 4.354, 2.309], [1.539, 1.088, 2.309], [0.0, 4.354, 2.309], [-1.539, 1.088, 2.309], [-6.157, 4.354, 2.309], [-1.539, 5.442, 2.309], [-3.079, 4.354, 2.309], [1.539, 5.442, 2.309], [-1.539, 2.177, 3.848], [3.079, 3.265, 3.848], [1.539, 6.531, 3.848], [0.0, 3.265, 3.848], [1.539, 2.177, 3.848], [0.0, 7.619, 3.848], [-1.539, 6.531, 3.848], [-3.079, 3.265, 3.848], [-0.005, 4.351, 5.403], [-1.538, 1.09, 5.383], [-3.08, 4.352, 5.392], [1.54, 5.438, 5.388], [3.082, 4.352, 5.398], [-4.619, 5.444, 5.374], [0.0, 0.002, 5.379], [-1.542, 5.441, 5.392], [1.54, 2.186, 6.91], [1.545, 6.526, 6.93], [-1.552, 2.171, 6.931], [0.001, 7.61, 6.902], [-1.537, 6.534, 6.937], [-3.076, 3.274, 6.929], [3.08, 3.266, 6.936], [-0.009, 3.264, 6.951], [0.002, 0.017, 8.403], [1.527, 1.073, 8.406], [1.531, 5.416, 8.474], [4.607, 5.414, 8.468], [-3.062, 4.379, 8.486], [-0.007, 4.357, 8.514], [-1.507, 5.471, 8.504], [3.053, 4.309, 8.532], [1.602, 6.59, 9.912], [1.49, 2.154, 9.918], [-1.587, 2.23, 9.94], [0.077, 7.668, 9.945], [-3.069, 3.27, 9.95], [-1.545, 6.624, 10.024], [3.011, 3.145, 10.008], [-0.022, 3.245, 10.059], [-5.472, 4.59, 11.42], [0.07, 3.946, 11.865], [4.453, 5.276, 11.888], [-3.114, 3.926, 11.895], [1.657, 5.76, 12.049], [2.648, 3.454, 12.037], [-1.575, 5.724, 12.116], [-1.181, 2.58, 13.365], [0.95, 3.368, 13.983], [0.959, 7.705, 14.66], [-2.908, 3.611, 14.594], [3.136, 3.492, 14.765], [0.17, 1.235, 15.105], [0.082, 5.582, 15.114], [-2.308, 5.65, 15.716], [3.879, 5.753, 15.511], [-0.96, 7.821, 16.135], [1.751, 4.56, 16.548], [-4.4, 4.727, 16.81], [-0.548, 1.351, 17.478], [-0.42, 5.622, 17.484], [-2.748, 5.818, 18.165], [3.293, 5.862, 18.01], [0.307, 3.432, 18.323], [0.253, 7.842, 18.359], [2.654, 3.642, 18.908], [-3.52, 3.635, 18.995], [4.843, 4.652, 19.815], [-1.317, 4.627, 19.774], [0.862, 3.632, 20.71], [0.843, 7.974, 20.818], [3.179, 3.765, 21.509], [-2.997, 3.667, 21.489]]}}], "notes_on_the_results": {"notes": ["at electron barriers under 0.02 eV the Fermi level is inside r²SCAN's own conduction band, whose electrons may hold the barrier up", "the search could add or remove atoms at the chemical potentials given, as if from a reservoir, and the interface energy includes what that gained; had the two crystals been their only source, with pure elements left over, the same cells would give 2.24 J/m², or less if those elements reacted in turn"]}, "run_times": ["structure search with the learned potential PET-MAD, 2 runs (154 to 158 atoms): 617 to 1,127 s each on 16 vCPUs (AMD EPYC).", "r²SCAN relaxation in our DFT code (154 atoms): 135 s on 16 vCPUs (Intel Xeon).", "r²SCAN single point in our DFT code (154 atoms): 694 s on 16 vCPUs (Intel Xeon)."]}